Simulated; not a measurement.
{"formula": "Ca3GeSe4", "space_group": "Pmm2", "property": "band gap under pressure", "method": {"name": "r²SCAN+rVV10, from cells of slightly less and more volume with the shape and atoms relaxed, at 0 K", "program": "dft", "known_error": "In our tests of r²SCAN on nine mostly stiff crystals without moments, the gap's dE/d ln V was on average 1.0 eV from the measured one and its dE/dP 7 meV per GPa, though a soft crystal's error per GPa can be many times that."}, "notes": ["The remaining notes are on the crystal's structure and ground state.", "The gap in r²SCAN+rVV10 is typically 20 to 30% too narrow, by our tests."], "values": {"gap_slope_with_pressure_meV_per_GPa": -37.0, "gap_slope_with_log_volume_eV": 1.91, "least_direct_gap_slope_with_log_volume_eV": 1.88, "hydrostatic_bulk_modulus_GPa": 51.7}, "structure": {"cell": {"a": 4.109, "b": 11.747, "c": 4.18}, "sites": [["Ca", "1a", 0, 0, 0], ["Ca", "2h", 0.5, 0.2519, 0.4945], ["Ge", "1b", 0, 0.5, 0.0365], ["Se", "1c", 0.5, 0, 0.4998], ["Se", "1d", 0.5, 0.5, 0.4382], ["Se", "2g", 0, 0.2538, 0.9961]], "relaxed_in": "r²SCAN+rVV10", "starting_structure": "a calculated one from the Open Quantum Materials Database"}, "ground_state": {"method": "r²SCAN+rVV10", "program": "dft", "energy_above_hull_meV_per_atom": 36, "band_gap_eV": 1.26, "magnetic_order": "none"}, "notes_on_the_results": {"notes": ["With 2% less and more volume (steps of 0.02 in ln V), and the shape and atoms relaxed, the pressure changes by +1.08 and −0.99 GPa, which is a bulk modulus of 51.7 GPa. Each 1% of volume changes a by 0.30%, b by 0.33% and c by 0.37%.", "The r²SCAN+rVV10 gap changes by −41 meV when squeezed and by +36 meV when stretched, so dE/d ln V is 1.91 eV and dE/dP is −37.0 meV per GPa.", "The least direct gap changes by −40 meV when squeezed and by +36 meV when stretched, so its dE/d ln V is 1.88 eV and its dE/dP is −36.4 meV per GPa.", "The remaining notes are on the crystal's structure and ground state.", "The crystal's relaxation began in space group Pm with 8 atoms in the primitive cell, and ended within 0.03 Å of the higher symmetry of space group Pmm2."]}, "run_times": {"this_property": ["r²SCAN+rVV10 relaxation in a fixed cell, 6 runs (8 atoms, 196 k-points): from 10 s (1 step) to 19 s (4 steps) on 16 vCPUs (AMD EPYC), summing to 84 s.", "r²SCAN+rVV10 single point with band energies, 3 runs (8 atoms, 50 k-points, bands at 51 k-points): 18 to 19 s each on 4 vCPUs (AMD EPYC), summing to 56 s.", "Together these used 26 vCPU-minutes."]}}